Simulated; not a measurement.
{"formula": "LaPd3Ga", "space_group": "Imma", "property": "electric field gradients and quadrupole couplings", "method": {"name": "r²SCAN", "program": "our DFT code", "known_error": "In our tests on 74 crystals, 83 quadrupole couplings of various elements lay typically 10% from the measured ones, and within 25% four times in five, though small ones can be far off."}, "notes": ["The gradients are for atoms at rest. Vzz is the tensor's principal value of largest size. A coupling is the size of eQVzz/h, for the isotope's tabulated quadrupole moment Q (Stone, IAEA, INDC(NDS)-0833, 2021). A site's number counts its element's sites in the structure's order."], "caution": "Some of these results are doubtful; see the notes after them.", "values": {"sites": {"La": {"Vzz_1e21_V_per_m2": -1.37, "asymmetry": 0.9, "isotope": "139La", "quadrupole_coupling_size_MHz": 6.85, "highest_NQR_line_MHz": 1.34}, "Pd1": {"Vzz_1e21_V_per_m2": -9.75, "asymmetry": 0.49, "isotope": "105Pd", "quadrupole_coupling_size_MHz": 156, "highest_NQR_line_MHz": 44.7}, "Pd2": {"Vzz_1e21_V_per_m2": -12.7, "asymmetry": 0.13, "isotope": "105Pd", "quadrupole_coupling_size_MHz": 202, "highest_NQR_line_MHz": 60.5}, "Ga": {"Vzz_1e21_V_per_m2": -9.86, "asymmetry": 0.13, "Vzz_axis": "at 38° to its shortest bond (to Pd)", "isotope": "69Ga", "quadrupole_coupling_size_MHz": 40.8, "highest_NQR_line_MHz": 20.4}}}, "structure": {"cell": {"a": 5.505, "b": 8.695, "c": 8.378}, "sites": [["La", "4e", 0, 0.25, 0.4645], ["Pd", "4e", 0, 0.25, 0.8479], ["Pd", "8g", 0.25, 0.0062, 0.25], ["Ga", "4a", 0, 0, 0]], "relaxed_in": "r²SCAN", "starting_structure": "a calculated one from the Alexandria database"}, "ground_state": {"method": "r²SCAN", "program": "our DFT code", "energy_above_hull_meV_per_atom": 83, "magnetic_order": "none"}, "notes_on_the_results": {"notes": ["Among the atoms of Ga, Vzz lies along 2 different directions.", "By Löwdin's projections, Ga's p orbital along the axis of Vzz holds 0.93 electrons, and the two across it 0.73 each on average. These counts move charge from anions to cations, so they compare only between sites with like neighbours, and to about 0.03 electron. In our tests an imbalance of under 0.2 electron followed the gradient poorly.", "The gradient at Pd1 and Pd2 is what is left of large parts that cancel. In our repeats of gradients over 0.3 × 10²¹ V/m² that passed our other checks, our DFT code's and VASP's sizes differed by over a quarter at 3 of 36 sites of Pd and 12 of 55 of Pt.", "At La, Pd1 and Pd2, a coarser mesh of k-points may change the gradient by up to a quarter, or by 0.04 × 10²¹ V/m² where it is small.", "Where the asymmetry is near 1, Vzz's sign and axis say little."]}, "run_times": {"this_property": ["Our DFT code, r²SCAN single point with electric field gradients, 2 runs (10 atoms): 17 s (2,048 k-points) and 37 s (1,152 k-points) on 16 vCPUs.", "Our DFT code, r²SCAN single point (10 atoms, 500 k-points): 53 s on 4 vCPUs (Intel Xeon).", "Together these used 18 vCPU-minutes."]}}